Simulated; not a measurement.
{"formula": "Ge7Si25", "space_group": "P1", "property": "point defect", "of": {"defect": "N on Ge's site", "site": ["Ge", "1a", 0.8729, 0.3722, 0.751]}, "method": {"name": "HSE06 supercell at one k-point, with the atoms held where r²SCAN left them after a search in PBEsol, and corrected for its size", "program": "VASP 6.6.1, with our DFT code for the band gap and the permittivities, and pydefect 0.10.1 for the correction", "known_error": "Twenty donors' levels were 0.13 eV from measured ones on average, but the eight deeper than 0.1 eV were 0.3 off and the worst 1.2."}, "notes": ["Only the nearest neighbours are listed, so longer bonds may be left out."], "values": {"host_band_gap_eV": 1.06, "stable_charges": [1, -1], "further_charges_may_be_stable": true, "transition_levels": [{"charges": "+1/-1", "above_valence_band_eV": 0.54, "below_conduction_band_eV": 0.52}]}, "structure": {"cell": {"a": 6.721, "b": 6.722, "c": 15.523, "alpha": 90, "beta": 90, "gamma": 70.53}, "sites": [["Ge", "1a", 0, 0, 0], ["Ge", "1a", 0.0003, 0.5004, 0.1248], ["Ge", "1a", 0.3725, 0.873, 0.7513], ["Ge", "1a", 0.3789, 0.8723, 0.2521], ["Ge", "1a", 0.8712, 0.3775, 0.2544], ["Ge", "1a", 0.8729, 0.3722, 0.751], ["Ge", "1a", 0.9951, 0.9949, 0.2534], ["Si", "1a", -0.0001, 0.4999, 0.3804], ["Si", "1a", -0.0005, 0.4994, 0.625], ["Si", "1a", -0.0003, 0.4998, 0.8767], ["Si", "1a", 0.3733, 0.3736, 0.3782], ["Si", "1a", 0.373, 0.3732, 0.6259], ["Si", "1a", 0.3732, 0.3735, 0.8771], ["Si", "1a", 0.3729, 0.8734, 0.5022], ["Si", "1a", 0.3786, 0.8727, 0.0012], ["Si", "1a", 0.3792, 0.3729, 0.1258], ["Si", "1a", 0.4953, 0.4953, 0.2525], ["Si", "1a", 0.4949, 0.4948, 0.7514], ["Si", "1a", 0.5003, 0.0002, 0.1249], ["Si", "1a", 0.4998, -0.0002, 0.3795], ["Si", "1a", 0.4995, -0.0004, 0.625], ["Si", "1a", 0.4999, -0.0003, 0.8775], ["Si", "1a", 0.5, 0.4998, 0.0009], ["Si", "1a", 0.4995, 0.4995, 0.5021], ["Si", "1a", 0.8705, 0.8768, 0.1257], ["Si", "1a", 0.8716, 0.3773, 0.9991], ["Si", "1a", 0.8722, 0.8719, 0.3808], ["Si", "1a", 0.8722, 0.8718, 0.8747], ["Si", "1a", 0.8733, 0.3726, 0.5026], ["Si", "1a", 0.8728, 0.8726, 0.6259], ["Si", "1a", 0.9948, 0.9947, 0.7506], ["Si", "1a", 0.9995, 0.9994, 0.503]], "relaxed_in": "r²SCAN", "starting_structure": "a calculated one from the Open Quantum Materials Database"}, "ground_state": {"method": "r²SCAN", "program": "our DFT code", "energy_above_hull_meV_per_atom": 6, "magnetic_order": "none"}, "notes_on_the_results": {"notes": ["Charges from +1 to −1 were calculated, in a supercell of 96 atoms whose images lie 11.0 Å apart. There, at one mean-value k-point, away from Γ, VASP relaxed ten defect structures with PBEsol, and then, with r²SCAN, the best at each charge that the defect held. A relaxation stops, often at its first step in the second functional, once it is predicted to gain under 4 meV more in the first or 8 meV in the second, and that gain is counted. One that runs out of steps may have up to 50 meV left. The size correction (after Kumagai and Oba) uses a static permittivity of 12.3. Of three sites it is on the one that is lowest at a charge of +1, by 0.02 and 0.03 eV in PBEsol. Its other charges were started only there, and on another site its levels may differ. Of the seven sites that Ge has, only three were calculated.", "VASP then ran HSE06 on three of the defect's structures and on the perfect cell, with the atoms held. Those are the states that were stable in r²SCAN or might become so, and the hybrid hasn't tested any other charge. The valence-band top is the perfect cell's highest level, moved by r²SCAN's step from its k-point to the true top, and the gap of 1.1 eV is HSE06's by our DFT code.", "As the Fermi level rises through the gap, the defect's charge goes from +1 to −1. (+1/−1) lies 0.54 eV above the valence-band top and 0.52 eV below the conduction-band bottom. It takes more than one electron at once, but there the charge 0 lies 0.08 eV higher, so near that a negative U isn't shown.", "Counting from the valence-band top, the study from r²SCAN's energies, in the same gap, has (0/−1) at 0.47 eV.", "At a charge of +1, it has 4 Si at 2.00 to 2.03 Å, where Ge had 4 Si at 2.40 Å. At a charge of −1, it has 3 Si at 1.82 to 1.84 Å, where Ge had 4 Si at 2.40 Å (of which 1 Si is now 3.09 Å away), and lies 0.8 Å off the site.", "The remaining notes are on the crystal's structure and ground state.", "At its size, the gap in r²SCAN is typically 20 to 40% too narrow, by our tests, and can be under half the real one."]}, "run_times": {"this_property": ["Our DFT code, r²SCAN single point (32 atoms, 18 k-points): 12 s on 16 vCPUs (AMD EPYC).", "Our DFT code, HSE06 single point with band energies (32 atoms, 18 k-points, bands at 4 k-points): 5.1 min on 32 vCPUs (AMD EPYC).", "Our DFT code, r²SCAN single point with band energies (32 atoms, 40 k-points, bands at 4 k-points): 24 s on 16 vCPUs (AMD EPYC).", "Our DFT code, r²SCAN DFPT Γ-point phonons, permittivity and Born charges with their ground state (32 atoms, 32 k-points, 147-point k-mesh for the density and further k-points of its own for the field's response): 22 min on 16 vCPUs (AMD EPYC).", "pydefect, finite-size charge corrections, 11 runs: 2 to 3 s each on 4 vCPUs (AMD EPYC), summing to 32 s.", "Its runs, timed or not, include those on the perfect crystal, and the semilocal search for the defect's structures."]}}